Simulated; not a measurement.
{"material": "amorphous Si₅₂La₂₉Zr₁₉ oxynitride with 35% N", "nominal_atomic_percent": {"La": 11.25, "N": 21.43, "O": 39.79, "Si": 20.17, "Zr": 7.37}, "how_its_cells_were_made": "The learned potential PET-MAD-S 1.6 cooled 6 melts of about 98 atoms (starting temperature 3700 to 4100 K) at 81 to 91 K/ps, with its pressure corrected to DFT's, to 45% of their starting temperature, and then to 300 K in a few ps. VASP, in r²SCAN+rVV10 without spin, then relaxed each glass's atoms and volume at 0 K. Springs kept the hot anions from pairing. So fast a quench leaves more disorder than a real glass has, and the composition may really crystallise or unmix.", "cell": "Number 3 of 6. One cell's values scatter about the glass's.", "atoms_in_the_cell": {"La": 11, "N": 21, "O": 39, "Si": 19, "Zr": 8}, "structure": {"method": "A learned potential's quench, last relaxed in r²SCAN+rVV10 by our DFT code.", "cubic_cell_side_angstrom": 10.964, "positions_angstrom": {"La": [[5.77, 8.22, 6.0], [1.57, 2.15, 3.55], [10.23, 4.59, 9.59], [0.99, 0.99, 7.81], [3.48, 10.96, 0.49], [10.7, 7.59, 6.76], [8.06, 2.64, 7.11], [5.36, 5.57, 8.88], [8.6, 8.33, 3.51], [5.87, 1.7, 3.94], [8.85, 4.41, 3.66]], "N": [[3.44, 8.14, 7.69], [6.48, 5.94, 6.8], [4.28, 4.41, 6.41], [0.28, 0.7, 5.33], [3.04, 5.23, 9.19], [10.08, 3.07, 5.26], [1.32, 9.62, 6.49], [9.87, 1.35, 0.45], [7.36, 0.9, 10.55], [5.97, 8.34, 8.55], [3.16, 2.28, 8.24], [9.01, 6.75, 0.12], [0.85, 6.25, 0.2], [2.0, 3.14, 5.85], [6.41, 6.73, 10.79], [7.41, 5.87, 2.4], [6.54, 9.29, 0.45], [4.59, 6.12, 1.98], [8.3, 0.97, 5.23], [0.96, 10.96, 10.17], [6.89, 3.68, 5.09]], "O": [[9.49, 1.39, 8.7], [4.62, 1.76, 6.28], [8.8, 4.83, 7.66], [7.71, 4.31, 0.06], [3.76, 8.28, 10.37], [1.65, 10.01, 3.69], [0.1, 3.28, 7.75], [5.28, 5.9, 4.53], [4.25, 10.48, 9.1], [6.77, 0.38, 7.33], [10.4, 9.03, 4.64], [6.11, 7.96, 3.23], [4.46, 1.84, 10.47], [0.49, 6.07, 8.37], [0.03, 3.88, 2.36], [3.82, 9.33, 2.29], [2.75, 4.15, 1.16], [0.47, 8.54, 9.1], [2.48, 4.81, 3.59], [9.3, 10.0, 9.92], [7.93, 9.2, 5.91], [8.55, 7.33, 8.02], [2.16, 7.26, 5.57], [5.72, 0.76, 1.55], [5.18, 3.35, 2.15], [3.69, 9.28, 5.1], [10.8, 8.79, 0.7], [0.98, 2.74, 10.26], [10.06, 1.37, 3.15], [8.79, 6.49, 5.46], [4.9, 4.28, 10.87], [1.68, 1.32, 1.36], [6.24, 2.93, 8.82], [6.05, 10.51, 4.91], [8.19, 10.81, 2.01], [3.6, 0.69, 3.56], [10.52, 6.77, 2.44], [0.53, 5.28, 5.81], [7.86, 2.46, 2.13]], "Si": [[7.34, 10.73, 5.89], [0.6, 1.38, 0.14], [7.63, 5.86, 0.67], [6.91, 10.84, 0.89], [10.49, 7.17, 0.81], [10.94, 9.58, 10.21], [4.32, 4.55, 1.44], [4.41, 8.86, 8.89], [3.29, 10.06, 3.67], [8.96, 0.71, 10.05], [5.82, 4.81, 5.7], [0.64, 10.07, 5.0], [5.89, 6.33, 3.06], [9.83, 1.44, 4.83], [9.0, 1.31, 1.92], [8.13, 6.13, 6.96], [2.66, 8.64, 6.3], [0.36, 3.7, 6.22], [3.5, 2.89, 6.68]], "Zr": [[6.32, 2.7, 0.33], [7.56, 8.21, 9.81], [2.97, 3.42, 10.01], [2.6, 5.3, 5.44], [1.92, 6.88, 9.45], [5.09, 7.98, 1.03], [1.2, 5.34, 2.1], [5.13, 1.3, 8.38]]}}, "density": {"method": "The volume that VASP's r²SCAN+rVV10 gave after the learned potential's quench.", "known_error": "It was 4% from the measured density (root mean square) in 45 oxide glasses and dense films.", "g_per_cm3": 4.67}, "thermal_conductivity": {"method": "Calculated by the harmonic theory of Allen and Feldman, in r²SCAN+rVV10 without spin, by our plane-wave PAW DFT code. That relaxed the cell's atoms again at its volume, to 0.003 eV/Å, and found its force constants by perturbation theory, at 500 eV and Γ. They were interpolated to 4×4×4 wavevectors, with the long-ranged forces of the Born charges. A mode's diffusivity sums its couplings to the others by the heat flux, and we gave that sum's delta function a Gaussian's standard deviation of 1.3 meV, which is four spacings of the lower half of the modes. The modes have Bose–Einstein statistics, and the structure is frozen at every temperature. Anharmonicity, the long free paths of sound waves, any electrons' heat and a film's interfaces are left out.", "known_error": "It usually reads low, and it failed its check on films. For about 55 bulk oxide glasses at room temperature, it gave a median 0.8 of the measured value, and 0.65 to 1.1 for eight in ten. About a quarter of those were measured as diffusivities, which we multiplied by our own heat capacities. For 19 oxide and nitride films the median was 0.8 too, but that range was 0.5 to 1.6, and it predicted the changes between one laboratory's films no better than assuming none. In–Zn and In–Ga–Zn oxides read 0.45 to 0.75, and no oxide of Hf or Zr could be checked. Other temperatures are nearly unchecked, and the cold values can be much lower still, as Si₃N₄'s was at 100 K.", "at_300_k_w_per_m_k": 0.727, "along_x_y_and_z_at_300_k_w_per_m_k": [0.75, 0.731, 0.7], "by_temperature_w_per_m_k": {"100 K": 0.374, "150 K": 0.51, "200 K": 0.606, "250 K": 0.675, "300 K": 0.727, "400 K": 0.794, "500 K": 0.835, "600 K": 0.86}}, "dielectric_response": {"method": "Perturbation theory in r²SCAN+rVV10 by our DFT code, on a shifted 2×2×2 mesh, with the ions' part from the harmonic modes at Γ. One soft mode can dominate that part in a cell.", "known_error": "These weren't themselves checked against measurements. In 356 oxide cells both constants were a median 2% above those of a method in VASP, whose static constant erred by about 25% against measured oxides. That one was 1.6 to 1.8 times too high for five of nine films with much La or Zr, and only 0.4 to 0.6 of the four highest measured constants, those of Nb₂O₅, SrTa₂O₆, LaLuO₃ and a bismuth borate.", "electronic_dielectric_constant": 4.11, "static_dielectric_constant": 19.1, "mean_born_charges_e": {"La": 4.15, "N": -2.67, "O": -2.24, "Si": 3.23, "Zr": 4.57}}, "run_times": ["r²SCAN+rVV10 relaxation, perturbation theory with a field and Allen–Feldman sums in our DFT code (98 atoms): 534 s on 16 vCPUs (AMD EPYC)."]}